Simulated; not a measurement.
{"formula": "ScRu2RhC", "space_group": "P4/mmm", "property": "band gap", "method": {"name": "HSE06, without phonons or spin–orbit coupling", "program": "dft", "known_error": "In our tests HSE06 closed several narrow gaps, of up to 0.3 eV, and an optical one of 0.75 eV. A zero can also be false where the real crystal has a lower symmetry."}, "values": {"band_gap_eV": 0.0}, "structure": {"cell": {"a": 4.067, "c": 4.034}, "sites": [["Sc", "1a", 0, 0, 0], ["Ru", "2e", 0, 0.5, 0.5], ["Rh", "1c", 0.5, 0.5, 0], ["C", "1d", 0.5, 0.5, 0.5]], "relaxed_in": "r²SCAN", "starting_structure": "a calculated one from the Alexandria database"}, "ground_state": {"method": "r²SCAN", "program": "dft", "energy_above_hull_meV_per_atom": 35, "band_gap_eV": 0.0, "magnetic_order": "none"}, "run_times": {"this_property": ["HSE06 single point with band energies (5 atoms, 250 k-points, bands at 8 k-points): 12 s on 16 vCPUs (AMD EPYC)."]}}